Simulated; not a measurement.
{"formula": "Ga4As3N", "space_group": "P-43m", "property": "relaxed structure and formation energy", "method": {"name": "r²SCAN", "program": "dft", "known_error": "On compounds other than oxides and halides in our tests, it missed measured formation enthalpies by 0.06 eV per atom and volumes by 1.6% on average. Its competing phases and elements may have used one too. Put on one zero, their energies agreed within 0.13 meV per atom in nine of ten, but about one magnetic run in fifty ended in another state."}, "notes": ["A learned potential took the relaxation's first steps, and DFT finished it. No distortion of lower symmetry was looked for, except any that an order of spins or orbitals brings, so the crystal may be unstable against one.", "The hull is built from a list of measured and predicted phases of these elements, in the same method. Most of those were relaxed by a learned potential and then loosely by DFT, which in a few left the potential's cell as it was.", "The states at the Fermi level are averaged over about 0.1 eV.", "The formation energy is relative to α-Ga, black As (not its usual form) and N₂ molecules.", "Our list of phases has no other structure of this formula, so none was compared."], "caution": "Some of these results are doubtful; see the notes after them.", "structure": {"cell": {"a": 5.374}, "sites": [["Ga", "4e", 0.2226, 0.2226, 0.2226], ["As", "3c", 0, 0.5, 0.5], ["N", "1a", 0, 0, 0]], "relaxed_in": "r²SCAN", "before_relaxation": {"source": "an ordered model of a disordered alloy, made by putting other elements into a structure from the Materials Project or the Crystallography Open Database and relaxing it with the learned potential PET-OMat", "space_group": "P-43m", "cell": {"a": 5.449}, "sites": [["Ga", "4e", 0.2211, 0.2211, 0.2211], ["As", "3c", 0, 0.5, 0.5], ["N", "1a", 0, 0, 0]]}}, "values": {"formation_energy_eV_per_atom": -0.282, "energy_above_hull_meV_per_atom": 221, "cohesive_energy_eV_per_atom": 3.38, "band_gap_eV": 0.0, "states_at_fermi_level_per_eV_per_atom": 0.05, "unenhanced_sommerfeld_coefficient_mJ_per_K2_per_mol_of_atoms": 0.11, "density_g_per_cm3": 5.54, "volume_Å3_per_atom": 19.4, "magnetic_order": "none", "dimensions_of_bonding": 3, "is_polar": false, "nearest_neighbours_Å": {"Ga–N": 2.07, "Ga–As": 2.42}, "neighbours": {"Ga": "1 N at 2.07 Å and 3 As at 2.42 Å [GaNAs₃ tetrahedron, angles 103 to 115°]", "As": "4 Ga at 2.42 Å", "N": "4 Ga at 2.07 Å"}, "shortest_distances_of_other_pairs_Å": {"Ga–Ga": 3.38}, "lowest_mixture_of_other_formulas": [{"formula": "GaAs", "space_group": "F-43m", "share_of_atoms": 0.75, "formation_energy_eV_per_atom": -0.454, "structure_is_from": "the Materials Project"}, {"formula": "GaN", "space_group": "P6_3mc", "share_of_atoms": 0.25, "formation_energy_eV_per_atom": -0.653, "structure_is_from": "the Materials Project"}], "energy_above_that_mixture_meV_per_atom": 221}, "notes_on_the_results": {"notes": ["No moments survive from a start with parallel spins.", "It has no gap, as the valence and conduction bands overlap, by at least 0.27 eV.", "Its bands, in r²SCAN, touch or overlap only slightly, and that functional can close a real gap."]}, "run_times": {"relaxation_and_ground_state": ["The learned potential PET-MAD, first guess at the structure, which DFT may not use (8 atoms): 13 s on 4 vCPUs (AMD EPYC).", "r²SCAN single point, 4 runs (8 atoms): from 5 s (9×9×9 k-mesh) to 10 s (256 k-points, spin-polarised, light settings) on 4 vCPUs (AMD EPYC), summing to 31 s.", "r²SCAN relaxation (8 atoms, 256 k-points, 5 steps): 7 s on 4 vCPUs (AMD EPYC).", "r²SCAN single point with band energies, 3 runs (8 atoms, 500 k-points): from 11 s (bands at 16 k-points) to 16 s (bands at 68 k-points) on 4 vCPUs (AMD EPYC), summing to 40 s.", "r²SCAN single point with band energies (8 atoms, 500 k-points, bands at 191 k-points): 9 s on 16 vCPUs (AMD EPYC).", "Together these used 8.5 vCPU-minutes."]}}